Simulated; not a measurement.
{"formula": "Co2B", "space_group": "I4/mcm", "property": "relaxed structure and ground state", "method": {"name": "PBE+D3", "program": "dft", "in_general": "The crystal is relaxed with density functional theory in a plane-wave PAW code, using PBE+D3, with spin. That is PBE, a GGA functional, with the D3(BJ) correction for dispersion forces. DFT starts from a learned potential's guess (PET-MAD or PET-OMat) where that lies near the starting structure, and from the starting structure too where the guess goes far. A few collinear magnetic orders are tried wherever a moment survives, and the relaxation keeps the starting symmetry unless such an order lowers it. All this is at 0 K, for perfectly ordered crystals, without zero-point energy, spin–orbit coupling or a Hubbard U."}, "structure": {"cell": {"a": 4.912, "c": 4.201}, "sites": [["Co", "8h", 0.1672, 0.6672, 0], ["B", "4a", 0, 0, 0.25]], "relaxed_in": "PBE+D3", "starting_structure": "a measured one from the Crystallography Open Database", "before_relaxation": {"space_group": "I4/mcm", "cell": {"a": 5.016, "c": 4.22}, "sites": [["Co", "8h", 0.1663, 0.6663, 0], ["B", "4a", 0, 0, 0.25]]}}, "values": {"volume_Å3_per_atom": 8.45, "density_g_per_cm3": 8.43, "formation_energy_eV_per_atom": -0.283, "band_gap_eV": 0.0, "magnetic_order": "ferromagnetic", "net_spin_moment_μB_per_formula_unit": 1.93, "largest_atomic_spin_moment_μB": 1.0}, "measured": ["Measured at an unlisted temperature: a = 5.016 Å and c = 4.220 Å (Anisotropy in single-crystal refractory compounds, Proceedings of an international symposium 1, 3, 1968; COD 1511063). The relaxed volume is 4.5% smaller. In the measured cell, the relaxed fractional coordinates put every atom within 0.01 Å of its measured place."], "notes_on_the_results": {"notes": ["Relaxed Co₂B: space group I4/mcm, 6 atoms in the primitive cell, 8.45 Å³ per atom, 8.43 g/cm³", "Neighbours: Co has 4 B at 2.11 Å and 11 Co at 2.32 to 2.67 Å. B has 2 B at 2.10 Å and 8 Co at 2.11 Å.", "Formation energy: −0.283 eV per atom, from ferromagnetic hcp Co (space group P6_3/mmc) and α-rhombohedral B (space group R-3m).", "Magnetism: ferromagnetic, with a net moment of 1.93 μB per formula unit (μ₀M = 0.886 T). The moments within atomic spheres, whose radii are about 0.4 of each atom's shortest bond and so grow with it, are Co 1.00, B −0.05 μB.", "This is the lowest state found from ten collinear starts. On the structure relaxed from parallel spins, rougher runs with fewer k-points give the states these energies in meV per Co, by the share of Co–Co pairs that are opposed: parallel, 0; none at 2.32 Å, half at 2.39 Å and half at 2.59 Å, +37; none at 2.32 Å, half at 2.39 Å and none at 2.59 Å (0.8 μB on Co), +42; none at 2.32 Å, none at 2.39 Å and all at 2.59 Å (0.6 μB on Co), +50; all at 2.32 Å, none at 2.39 Å and half at 2.59 Å (0.6 μB on Co), +62. With each relaxed and with the full k-points, the best other state (none at 2.32 Å, none at 2.39 Å and half at 2.59 Å) lies 12.2 meV per Co higher. The list leaves out further states, from +62 up.", "Band gap (PBE+D3): none, so it is a metal. The density of states at the Fermi level, averaged over about 0.1 eV, is 1.00 per eV per atom. Its spin polarisation is 48%, in favour of the minority spin."]}, "run_times": {"this_calculation": ["PBE+D3 single point, 12 runs: from 7 s (6 atoms, 192 k-points, spin-polarised) to 27 s (24 atoms, 192 k-points, spin-polarised, light settings) on 4 vCPUs (Intel Xeon), summing to 2.9 min.", "PBE+D3 single point (12 atoms, 864 k-points, spin-polarised): 6 s on 16 vCPUs (AMD EPYC).", "PBE+D3 relaxation (6 atoms, 9×9×9 k-mesh, spin-polarised, 8 steps): 19 s on 4 vCPUs (Intel Xeon).", "PBE+D3 relaxation, 4 runs (12 atoms, spin-polarised): from 6 s (360 k-points, 8 steps) to 43 s (864 k-points, 8 steps) on 16 vCPUs (AMD EPYC), summing to 63 s.", "PBE+D3 single point, 2 runs (spin-polarised, light settings): 40 s (12 atoms, 360 k-points) and 64 s (6 atoms, 9×9×9 k-mesh) on 4 vCPUs (Intel Xeon).", "PBE+D3 single point, 3 runs (spin-polarised): from 14 s (6 atoms, 9×9×9 k-mesh, light settings) to 96 s (12 atoms, 864 k-points) on 16 vCPUs, summing to 2.1 min.", "PBE+D3 single point with band energies (6 atoms, 12×12×12 k-mesh, bands at 349 k-points, spin-polarised): 21 s on 4 vCPUs (Intel Xeon).", "s-dftd3, D3 dispersion energies at several volumes (6 atoms): 1 s on 4 vCPUs (AMD EPYC).", "Together these used 74 vCPU-minutes."]}}